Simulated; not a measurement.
{"formula": "Ca4MgGa", "space_group": "C2/c", "property": "Bader charges", "method": {"name": "r²SCAN, with Bader's analysis of the density", "program": "our DFT code", "known_error": "In our tests on over 100 crystals, our DFT code's and VASP's mean charges of an element differed by 0.01 e in the median, and by about 0.3 e at most, in perchlorates, where our DFT code's match a calculation with all the electrons."}, "notes": ["Sites are numbered by element in the order of the structure's list, and are given only where an element's atoms differ by 0.05 e or more.", "A Bader charge is not an oxidation state: in a salt it's usually smaller, and in an alloy it also counts how the atoms share the space.", "Our own script averages the atoms' charges, and gives any maximum of the density on a bond between two like atoms of a non-metal or metalloid to those atoms.", "Electrons between the atoms, as in an electride, count as an atom's unless the density has a maximum there."], "structure": {"cell": {"a": 9.487, "b": 14.136, "c": 6.442, "beta": 108.7}, "sites": [["Ca", "8f", 0.1066, 0.1717, 0.0535], ["Ca", "8f", 0.2166, 0.4195, 0.3682], ["Mg", "4e", 0, 0.6231, 0.25], ["Ga", "4e", 0, 0.9999, 0.25]], "relaxed_in": "r²SCAN", "starting_structure": "a calculated one from the Alexandria database"}, "values": {"mean_charges_e": {"Ca": 1.15, "Mg": -2.29, "Ga": -2.33}, "charges_of_unlike_sites_e": {"Ca1": 1.11, "Ca2": 1.2}, "mean_basin_volumes_Å3": {"Ca": 21.0, "Mg": 72.5, "Ga": 48.2}}, "ground_state": {"method": "r²SCAN", "program": "our DFT code", "energy_above_hull_meV_per_atom": 71, "magnetic_order": "none"}, "run_times": {"this_property": ["Our DFT code, r²SCAN single point with Bader charges (12 atoms, 216 k-points): 18 s on 16 vCPUs (AMD EPYC)."]}}